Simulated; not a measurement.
{"formula": "YMgRh2", "space_group": "P4/mmm", "property": "relaxed structure and formation energy", "method": {"name": "r²SCAN", "program": "dft", "known_error": "On alloys and other crystals with few anions or none in our tests, it missed measured formation enthalpies by 0.05 eV per atom and volumes by 1.5% on average. Its competing phases and elements may have used any of our builds. Put on one zero, their energies agreed within 0.13 meV per atom in nine of ten, but about one magnetic run in fifty ended in another state."}, "notes": ["A learned potential took the relaxation's first steps, and DFT finished it. No distortion of lower symmetry was looked for, except any that an order of spins or orbitals brings, so the crystal may be unstable against one.", "The hull is built from a list of measured and predicted phases of these elements, in the same method. Most of those were relaxed by a learned potential and then loosely by DFT, which in a few left the potential's cell as it was.", "In our tests the cohesive energies of 22 transition metals missed by 0.4 eV per atom on average, and a compound carries its elements' errors in proportion.", "The states at the Fermi level are averaged over about 0.1 eV.", "The formation energy is relative to hcp Y (ferromagnetic in r²SCAN, unlike the real metal; the moments lower that metal by about 40 meV per Y atom), hcp Mg and fcc Rh."], "values": {"formation_energy_eV_per_atom": -0.705, "energy_above_hull_meV_per_atom": 0, "cohesive_energy_eV_per_atom": 4.88, "band_gap_eV": 0.0, "states_at_fermi_level_per_eV_per_atom": 0.35, "unenhanced_sommerfeld_coefficient_mJ_per_K2_per_mol_of_atoms": 0.83, "density_g_per_cm3": 7.64, "volume_Å3_per_atom": 17.34, "magnetic_order": "none", "dimensions_of_bonding": 3, "is_polar": false, "nearest_neighbours_Å": {"Mg–Rh": 2.83, "Y–Rh": 2.83}, "neighbours": {"Y": "8 Rh at 2.83 Å, 4 Mg at 3.21 Å and 2 Y at 3.36 Å", "Mg": "8 Rh at 2.83 Å and 4 Y at 3.21 Å", "Rh": "4 Y at 2.83 Å, 4 Mg at 2.83 Å and 4 Rh at 3.21 Å"}, "shortest_distances_of_other_pairs_Å": {"Mg–Mg": 3.36}, "lowest_mixture_of_other_formulas": [{"formula": "YMg2Rh3", "space_group": "P-3m1", "share_of_atoms": 0.5, "formation_energy_eV_per_atom": -0.634, "structure_is_from": "our own calculations"}, {"formula": "Y2MgRh3", "space_group": "P-3m1", "share_of_atoms": 0.5, "formation_energy_eV_per_atom": -0.768, "structure_is_from": "Alexandria"}], "energy_above_that_mixture_meV_per_atom": -4}, "structure": {"cell": {"a": 4.543, "c": 3.36}, "sites": [["Y", "1a", 0, 0, 0], ["Mg", "1c", 0.5, 0.5, 0], ["Rh", "2e", 0, 0.5, 0.5]], "relaxed_in": "r²SCAN", "before_relaxation": {"source": "a calculated one from the Alexandria database", "space_group": "P4/mmm", "cell": {"a": 4.579, "c": 3.387}, "sites": [["Y", "1a", 0, 0, 0], ["Mg", "1c", 0.5, 0.5, 0], ["Rh", "2e", 0, 0.5, 0.5]]}}, "notes_on_the_results": {"notes": ["Another structure of this formula, one from the Materials Project in space group Fm-3m, lies 2 meV per atom above the crystal, which counts as a tie, and has nearly the same volume.", "No lower state came from starting with parallel spins."]}, "run_times": {"relaxation_and_ground_state": ["The learned potential PET-MAD, first guess at the structure, which DFT may not use (4 atoms): 8 s on 4 vCPUs (AMD EPYC).", "r²SCAN single point, 4 runs (4 atoms): from 6 s (175 k-points, spin-polarised) to 9 s (448 k-points, spin-polarised, light settings) on 4 vCPUs, summing to 28 s.", "r²SCAN relaxation (4 atoms, 504 k-points, 4 steps): 10 s on 4 vCPUs (Intel Xeon).", "r²SCAN relaxation (4 atoms, 3,146 k-points, 6 steps): 19 s on 16 vCPUs (AMD EPYC).", "r²SCAN single point with band energies (4 atoms, 576 k-points, bands at 273 k-points): 9 s on 4 vCPUs (AMD EPYC).", "Together these used 8.7 vCPU-minutes."]}}